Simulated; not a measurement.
{"property": "adsorption energy", "adsorbate": "CF3", "adsorbate_name": "trifluoromethyl radical", "adsorbate_formula": "CF3", "surface": "α-quartz SiO₂(0001) with 9.7 geminal silanols per nm²", "series": ["Adsorption of CFx on α-quartz SiO₂(0001) with 9.7 geminal silanols per nm², changing the number of F", "Adsorption of CF3 on hydroxylated SiO₂, changing its form and face"], "definition": "The energy of the slab with one adsorbate, less those of the relaxed clean slab and the free adsorbate, so that a negative one means binding. It has no zero-point, thermal or spin–orbit term.", "method": "Plane-wave PAW DFT, with a dipole correction and Gaussian smearing of 0.01 eV, extrapolated to none. r²SCAN+rVV10 relaxed the slabs at a cutoff of 570 eV with the Γ point. rev-vdW-DF2, RPBE-D3, HSE06-D3 and ωB97M-V are self-consistent single points on those structures, at 510 eV (570 for ωB97M-V). D3 is the dftd3 library's, with zero damping for RPBE and Becke–Johnson damping for HSE06. The free adsorbate is in a box, at Γ. The DFT code's cutoffs are the middle of a smooth edge, and its single points have its search for lower electronic states. Its runs with the adsorbate are spin-polarised, with the total moment held.", "slab": "The slab was cut from the bulk crystal, with five planes of Si. Its lowest layers are held at the bulk's places, and their cut bonds are capped with OH. Its top was annealed with the learned potential PET-MAD-S 1.6, and r²SCAN+rVV10 then chose among several forms. Its cell has 35 Si, 84 O and 28 H, and one adsorbate on one side, which is 0.70 per nm².", "search": "The learned potential PET-MAD with D3 and another learned potential proposed poses from 208 starts and 48 further moves. DFT took a few steps in 9 trials, and went on to relax 5. The search was for the whole molecule, and didn't look for its reactions, whose products may lie much lower. Starts were put in contact, so a barrier may lie between the gas and a structure here.", "known_errors": "Against 14 measured energies of small molecules on hydroxylated silica, r²SCAN+rVV10 failed our check. It missed them by 0.51 eV on average (95% of their mean), mostly binding too strongly, and changes between like cases by 0.30 eV (326%). The other methods' errors in the energies were 83% in rev-vdW-DF2, 78% in RPBE-D3, 101% in HSE06-D3 and 93% in ωB97M-V. All but one of those cases set a powder against the best site of a small patch of glass, which has deep hollows and strained Si. They leave out additions across a Si–O bond, by a rule made after the first results. On quartz, the one crystal, r²SCAN+rVV10's error was 5%. None of those adsorbates had F. In 76 adsorptions of molecules on silicon and, less often, its oxide and nitride, mostly weak ones, the mean differences from our values corrected to CCSD(T) were 8% (0.05 eV) for r²SCAN+rVV10, 10% for rev-vdW-DF2, 12% for ωB97M-V, 15% for RPBE-D3 and 17% for HSE06-D3. In 70 random cases, two searches that were at least as thorough as this one differed by over 0.05 eV in five (by up to 1.2 eV, or about 50%), and in a sixth only one of them found a minimum with the molecule whole. So a lower structure is missed in a few per cent or more. In 25 cases, 1.3 to 2 times the area moved the energy by 0.02 eV on average (1%), and 0.19 at most. In 27 cases on nine crystalline faces, a slab half as thick again moved it by 0.01 eV on average (1%) and 0.08 at most, but on rutile TiO₂(110) the thickness moved it by up to 0.3 eV (12%).", "adsorption_energy_eV": {"r²SCAN+rVV10": -0.24, "rev-vdW-DF2": -0.15, "RPBE-D3": -0.11, "HSE06-D3": -0.14, "ωB97M-V": -0.21}, "agreement": "The 5 functionals agree on the sign. They span 0.13 eV, or 54% of r²SCAN+rVV10's value.", "in_r²SCAN+rVV10": {"geometry": {"about": "A bond here is a distance within 0.4 Å of the sum of two covalent radii, or 0.3 Å with H.", "binding": "No atom of it is within bonding distance of the surface, and it has no ordinary hydrogen bond.", "pair_that_comes_nearest_to_a_bond_ang": {"adsorbate F to surface Si": 3.23}, "height_of_its_lowest_F_over_the_outermost_O_ang": 1.49, "its_most_changed_bonds_free_and_adsorbed_ang": {"C–F": [[1.32, 1.328], [1.32, 1.315], [1.32, 1.317]]}, "largest_move_in_the_slab_but_for_H_ang": {"O": 0.02}, "shortest_distance_to_its_periodic_images_ang": 10.89}, "parts_of_the_energy_eV": {"straining_the_slab": 0.0, "straining_the_adsorbate": 0.0, "joining_the_two_in_those_shapes": -0.24}, "rVV10's_term_within_the_whole_eV": -0.14, "bader_charges_e": {"net_on_the_adsorbate's_atoms": -0.01}, "dipole_of_the_free_adsorbate_debye": 0.27, "shift_of_the_vacuum_level_on_adsorption_eV": -0.09, "moments_muB": {"free_adsorbate": 1.0, "clean_slab": 0.0, "slab_with_the_adsorbate": 1.0, "of_which_on_the_adsorbate_by_hirshfeld": 0.99}, "vibrations": {"about": "Harmonic and unscaled. The slab is fixed. Modes against the surface are rough, and those under 100 cm⁻¹ aren't listed.", "free_per_cm": [1230, 1227, 1079, 700, 505, 505], "adsorbed_per_cm": [1239, 1206, 1070, 695, 505, 502], "change_of_zero_point_energy_on_adsorption_eV": 0.02}, "structure": {"about": "In Å, from the slab's nearest atom, with z along the outward normal.", "cell_ang": [[12.878, 0.0, 0.0], [-6.439, 11.153, 0.0], [0.0, 0.0, 26.0]], "adsorbate": ["C -2.93 0.25 2.62", "F -2.28 0.26 1.46", "F -3.49 -0.92 2.85", "F -3.81 1.23 2.68"], "nearest_atoms_of_the_slab": ["H 0.00 0.00 0.00", "H -1.28 -1.96 0.10", "H -4.59 1.59 -0.01", "H -2.21 2.81 0.10", "O -2.76 -0.18 -1.42", "O -4.92 -0.18 0.10", "O -0.33 -1.77 0.10", "O -4.18 2.45 -0.21", "O 0.41 0.86 -0.20", "Si -4.00 -1.08 -0.92", "O -3.27 -2.33 -0.21", "O -1.25 3.01 0.10", "Si -0.33 2.11 -0.91", "H -3.68 -3.20 -0.02", "H -5.88 -0.38 0.09"]}}, "orbital_levels_from_the_vacuum_eV": {"about": "A thin slab's edges differ from a thick crystal's, and may be those of either face. An empty level within 1.2 eV of the vacuum is left out.", "r²SCAN+rVV10": {"clean_slab_over_the_whole_zone": {"highest_filled": -8.37, "lowest_empty": -1.91}, "free_adsorbate": {"highest_filled": -6.77, "lowest_empty": -2.92}, "with_the_adsorbate_on_the_mesh": {"highest_filled": -6.84, "lowest_empty": -3.01, "shares_of_those_on_the_adsorbate": [0.99, 0.97]}}, "HSE06": {"clean_slab_over_the_whole_zone": {"highest_filled": -9.29, "lowest_empty": -1.64}, "free_adsorbate": {"highest_filled": -7.68, "lowest_empty": -2.9}, "with_the_adsorbate_on_the_mesh": {"highest_filled": -7.71, "lowest_empty": -2.93, "shares_of_those_on_the_adsorbate": [0.99, 0.97]}}}, "runs_below": "They are those on the slab with its adsorbate, and any that ran out of memory. The references' had like inputs, and are left out with their warnings. The first steps were stopped after six on purpose, which the DFT code can call a failure.", "run_times": ["relaxations with a learned potential, and not DFT (151 atoms): 22 s on one shared H100.", "search for poses with the learned potential PET-MAD-S 1.6.0 and D3 (151 atoms): 2,111 s on 16 vCPUs (AMD EPYC).", "r²SCAN+rVV10 first steps from several poses in the DFT code, 2 runs (151 atoms): 399 to 1,239 s each on 8 vCPUs (AMD EPYC, Intel Xeon).", "r²SCAN+rVV10 relaxation, 4 runs (151 atoms): 37 to 228 s each on 8 vCPUs (AMD EPYC, Intel Xeon).", "r²SCAN+rVV10 forces at displaced structures, for vibrations, in the DFT code (151 atoms): 1,138 s on 8 vCPUs (AMD EPYC).", "r²SCAN+rVV10 single point, 2 runs (151 atoms): 117 to 205 s each on 8 vCPUs (AMD EPYC).", "rev-vdW-DF2 and RPBE single points (151 atoms): 126 s on 8 vCPUs (AMD EPYC).", "HSE06 single point (151 atoms): 961 s on 8 vCPUs (AMD EPYC).", "run in the DFT code that needed more memory: 163 s on 8 vCPUs (AMD EPYC).", "ωB97M-V single point (151 atoms): 1,527 s on 16 vCPUs (Intel Xeon)."]}